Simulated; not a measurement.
{"formula": "TaNbMo6", "space_group": "P4/mmm", "property": "Bader charges", "method": {"name": "r²SCAN, with Bader's analysis of the density", "program": "our DFT code", "known_error": "In our tests on over 100 crystals, our DFT code's and VASP's mean charges of an element differed by 0.01 e in the median, and by about 0.3 e at most, in perchlorates, where our DFT code's match a calculation with all the electrons."}, "notes": ["Sites are numbered by element in the order of the structure's list, and are given only where an element's atoms differ by 0.05 e or more.", "A Bader charge is not an oxidation state: in a salt it's usually smaller, and in an alloy it also counts how the atoms share the space.", "Our own script averages the atoms' charges, and gives any maximum of the density on a bond between two like atoms of a non-metal or metalloid to those atoms.", "Electrons between the atoms, as in an electride, count as an atom's unless the density has a maximum there.", "The values leave out spin–orbit coupling."], "values": {"mean_charges_e": {"Ta": 0.59, "Nb": 0.65, "Mo": -0.21}, "charges_of_unlike_sites_e": {"Mo1": -0.07, "Mo2": -0.04, "Mo3": -0.28}, "mean_basin_volumes_Å3": {"Ta": 15.1, "Nb": 14.3, "Mo": 16.6}}, "structure": {"cell": {"a": 4.5, "c": 6.363}, "sites": [["Ta", "1a", 0, 0, 0], ["Nb", "1d", 0.5, 0.5, 0.5], ["Mo", "1b", 0, 0, 0.5], ["Mo", "1c", 0.5, 0.5, 0], ["Mo", "4i", 0, 0.5, 0.2505]], "relaxed_in": "r²SCAN", "starting_structure": "a calculated one from the Open Quantum Materials Database"}, "ground_state": {"method": "r²SCAN", "program": "our DFT code", "energy_above_hull_meV_per_atom": 9, "magnetic_order": "none"}, "run_times": {"this_property": ["Our DFT code, r²SCAN single point with Bader charges (8 atoms, 640 k-points): 37 s on 4 vCPUs (AMD EPYC)."]}}